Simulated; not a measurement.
{"material": "amorphous La₁O₀.₉₁N₀.₃₉ on GaSb", "family": "amorphous insulators on silicon, germanium and other cubic channels", "design": {"channel": "GaSb", "host": "La", "guest": null, "share": 0.5, "nitrogen": 0.3}, "what": "one periodic stack of amorphous La₁O₀.₉₁N₀.₃₉ and GaSb(001), with two interfaces", "formula": "Ga48La61N27O63Sb40", "method": "A stack is periodic, with two abrupt interfaces on GaSb(001), and has no native oxide, interlayer, hydrogen or fixed charge. Both of the channel's faces end in Ga. The insulator has just enough extra anions to take the electrons of the faces' cut bonds. The insulator was melted and quenched between the faces by the learned potential PET-MAD, with every mass set to 25 u, under restraints that keep the channel whole, its back bonds free of anions, the anions apart and the film unpolarised. Then r²SCAN relaxed it for up to about eight steps at one k-point, with the channel's inner planes held, and lined up the two sides by the potentials at their atoms. The insulator's edges are medians over 6 cells of the glass alone, which PET-MAD quenched and r²SCAN relaxed. They are from PBE0 with 1/ε∞ of exact exchange, in one snapshot of PET-MAD's zero-point and 300 K vibrations. The channel's edges are HSE06's at r²SCAN's lattice, with the valence edge raised as spin–orbit coupling raises r²SCAN's. The code is our DFT code, but for the channel's lattice and spin–orbit shift and the glass's ε∞, which are VASP's.", "check_against_measurements": {"summary": "This method failed its check, against internal photoemission from one group on 12 channels and photoemission from seven groups on silicon. Between channels, a change in the insulator's conduction edge over the channel's valence edge was 0.68 eV off (root mean square), where 0.5 was allowed and predicting no change gives 0.70. A change of insulator was 0.69 eV off for electrons, against 0.64, and 0.87 for holes, against 0.92. Without silica, both were about twice as far off as predicting no change. Against internal photoemission, the conduction edges of insulators other than silica lay 0.5 eV too low on silicon, on average, and 0.5 eV too high on germanium. Barriers for holes were 0.7 eV too high on average, and Al₂O₃'s and HfO₂'s on silicon 0.9 to 2.3 eV too high. Nine of the alloy channels weren't compared, SiGe among them. The channel's gap, which the barrier for electrons subtracts, is unchecked, as are the density, the permittivity and the bonds.", "properties": {}}, "caveats": ["The potential feels no long-range field, and it sets where the ions near the interface end up, and so the interface's dipole. Melting eight pairs again in r²SCAN moved their mean barriers by up to 0.7 eV, and the standard errors leave that out.", "A stack has a gap if r²SCAN gives it over 0.3 eV at its one k-point. The others are averaged in, and the mean is unsound if they are the majority.", "By our own rule, a cell is partly crystallised if its cations' strongest Bragg peak is over half a perfect crystal's. Glassy ones have 0.15 to 0.4 of it, and some lie between.", "The hybrid's gaps of these glasses can miss those of real films by about 2 eV either way. Silica's is 9.9 eV against a measured 8.9 (Afanas'ev and Stesmans, 2000)."], "this_stack": {"electron_barrier_ev": 1.004, "hole_barrier_ev": 1.281, "r2scan_gap_at_one_k_point_ev": 0.997}, "mean_of_all_stacks": {"electron_barrier_ev": 1.049, "hole_barrier_ev": 1.235, "percent_with_a_gap": 80.0}, "partly_crystallised": false, "strongest_bragg_peak_of_the_cations": 0.2, "mean_atom_of_the_channel_faces": {"bonds_to_insulator_anions": 1.938, "bonds_to_insulator_cations": 0.0, "bonds_along_the_face": 0.0, "share_with_under_four_bonds": 0.125}, "largest_force_left_ev_angstrom": 0.326, "quench_ps": 13.8, "structure_from_learned_potential": {"lattice_angstrom": [[12.272, 0.0, 0.0], [0.0, 12.272, 0.0], [0.0, 0.0, 36.504]], "sites_fractional": [["Ga", 0.013, 0.0363, 0.4185], ["Ga", 0.2273, 0.1748, 0.4358], ["Ga", 0.9674, 0.4785, 0.4096], ["Ga", 0.2837, 0.7734, 0.4336], ["Ga", 0.4638, 0.9689, 0.4189], ["Ga", 0.7701, 0.2698, 0.4194], ["Ga", 0.5198, 0.5155, 0.4228], ["Ga", 0.7196, 0.7248, 0.4276], ["Sb", 0.1383, 0.3668, 0.3851], ["Sb", 0.3604, 0.1187, 0.3789], ["Sb", 0.1297, 0.876, 0.3825], ["Sb", 0.3727, 0.6285, 0.3833], ["Sb", 0.6226, 0.3748, 0.3791], ["Sb", 0.8721, 0.1318, 0.3755], ["Sb", 0.6256, 0.8701, 0.3818], ["Sb", 0.8569, 0.6304, 0.375], ["Ga", 0.0075, 0.2572, 0.3374], ["Ga", 0.2441, 0.9951, 0.3356], ["Ga", 0.0035, 0.7551, 0.3372], ["Ga", 0.2492, 0.5001, 0.3391], ["Ga", 0.4936, 0.2468, 0.3375], ["Ga", 0.7489, 0.9977, 0.3365], ["Ga", 0.4982, 0.7465, 0.338], ["Ga", 0.744, 0.4949, 0.3343], ["Sb", 0.125, 0.125, 0.2942], ["Sb", 0.375, 0.375, 0.2942], ["Sb", 0.125, 0.625, 0.2942], ["Sb", 0.375, 0.875, 0.2942], ["Sb", 0.625, 0.125, 0.2942], ["Sb", 0.875, 0.375, 0.2942], ["Sb", 0.625, 0.625, 0.2942], ["Sb", 0.875, 0.875, 0.2942], ["Ga", 0.0, 0.0, 0.2521], ["Ga", 0.25, 0.25, 0.2521], ["Ga", 0.0, 0.5, 0.2521], ["Ga", 0.25, 0.75, 0.2521], ["Ga", 0.5, 0.0, 0.2521], ["Ga", 0.75, 0.25, 0.2521], ["Ga", 0.5, 0.5, 0.2521], ["Ga", 0.75, 0.75, 0.2521], ["Sb", 0.125, 0.375, 0.2101], ["Sb", 0.375, 0.125, 0.2101], ["Sb", 0.125, 0.875, 0.2101], ["Sb", 0.375, 0.625, 0.2101], ["Sb", 0.625, 0.375, 0.2101], ["Sb", 0.875, 0.125, 0.2101], ["Sb", 0.625, 0.875, 0.2101], ["Sb", 0.875, 0.625, 0.2101], ["Ga", 0.0, 0.25, 0.1681], ["Ga", 0.25, 0.0, 0.1681], ["Ga", 0.0, 0.75, 0.1681], ["Ga", 0.25, 0.5, 0.1681], ["Ga", 0.5, 0.25, 0.1681], ["Ga", 0.75, 0.0, 0.1681], ["Ga", 0.5, 0.75, 0.1681], ["Ga", 0.75, 0.5, 0.1681], ["Sb", 0.125, 0.125, 0.1261], ["Sb", 0.375, 0.375, 0.1261], ["Sb", 0.125, 0.625, 0.1261], ["Sb", 0.375, 0.875, 0.1261], ["Sb", 0.625, 0.125, 0.1261], ["Sb", 0.875, 0.375, 0.1261], ["Sb", 0.625, 0.625, 0.1261], ["Sb", 0.875, 0.875, 0.1261], ["Ga", 0.0003, 0.9988, 0.0821], ["Ga", 0.2514, 0.2484, 0.0839], ["Ga", 0.0013, 0.4997, 0.0841], ["Ga", 0.2464, 0.7542, 0.0851], ["Ga", 0.503, 0.9977, 0.0851], ["Ga", 0.7637, 0.2385, 0.083], ["Ga", 0.5023, 0.4995, 0.0856], ["Ga", 0.7501, 0.7502, 0.083], ["Sb", 0.1319, 0.3799, 0.0426], ["Sb", 0.384, 0.1257, 0.042], ["Sb", 0.1404, 0.8881, 0.0394], ["Sb", 0.3724, 0.6246, 0.0467], ["Sb", 0.6437, 0.3829, 0.0457], ["Sb", 0.8863, 0.1209, 0.035], ["Sb", 0.6222, 0.8751, 0.0417], ["Sb", 0.8863, 0.6302, 0.0383], ["Ga", 0.0026, 0.2782, 0.9963], ["Ga", 0.3014, 0.9842, 0.9927], ["Ga", 0.0729, 0.7091, 0.0079], ["Ga", 0.2466, 0.5184, 0.9997], ["Ga", 0.5416, 0.2361, 0.0072], ["Ga", 0.7266, 0.0126, 0.9974], ["Ga", 0.4558, 0.7789, 0.0056], ["Ga", 0.7898, 0.4701, 0.9991], ["La", 0.9778, 0.946, 0.6325], ["N", 0.2974, 0.2663, 0.8958], ["La", 0.4015, 0.1954, 0.837], ["La", 0.7266, 0.0656, 0.6681], ["La", 0.3749, 0.0117, 0.4982], ["La", 0.1379, 0.9148, 0.928], ["La", 0.3064, 0.2591, 0.9587], ["O", 0.8829, 0.7817, 0.6482], ["O", 0.0408, 0.0219, 0.885], ["O", 0.4087, 0.6768, 0.6431], ["La", 0.8015, 0.2902, 0.7378], ["La", 0.1155, 0.1959, 0.8946], ["La", 0.9256, 0.5854, 0.6559], ["O", 0.3282, 0.1957, 0.4729], ["La", 0.1986, 0.7955, 0.5256], ["O", 0.514, 0.691, 0.9678], ["La", 0.6249, 0.3813, 0.8104], ["O", 0.3978, 0.8735, 0.5485], ["N", 0.1735, 0.0497, 0.7511], ["N", 0.5138, 0.9095, 0.7974], ["O", 0.2323, 0.066, 0.9561], ["O", 0.3357, 0.409, 0.7313], ["O", 0.9801, 0.1338, 0.7941], ["N", 0.8064, 0.7234, 0.4703], ["La", 0.5227, 0.4999, 0.9671], ["O", 0.6169, 0.6152, 0.4462], ["O", 0.3564, 0.6974, 0.8169], ["N", 0.3233, 0.463, 0.9586], ["O", 0.0011, 0.0759, 0.5758], ["O", 0.8227, 0.0268, 0.5187], ["O", 0.2117, 0.6177, 0.7359], ["N", 0.1477, 0.6245, 0.9749], ["O", 0.2035, 0.6858, 0.5783], ["O", 0.1566, 0.207, 0.6343], ["N", 0.2945, 0.033, 0.8299], ["N", 0.1896, 0.9587, 0.6212], ["La", 0.1395, 0.511, 0.5753], ["N", 0.9127, 0.1054, 0.6648], ["La", 0.6732, 0.3975, 0.6541], ["O", 0.5005, 0.5654, 0.9072], ["O", 0.7806, 0.1538, 0.9001], ["N", 0.1511, 0.42, 0.7887], ["La", 0.542, 0.7234, 0.7854], ["N", 0.851, 0.425, 0.6907], ["O", 0.6765, 0.8685, 0.6817], ["O", 0.8845, 0.404, 0.5187], ["O", 0.3191, 0.1984, 0.6963], ["La", 0.3151, 0.5092, 0.7864], ["La", 0.7084, 0.78, 0.623], ["N", 0.4374, 0.3934, 0.826], ["La", 0.6908, 0.9876, 0.7868], ["O", 0.9866, 0.5378, 0.4579], ["O", 0.1237, 0.4559, 0.6699], ["O", 0.8219, 0.9686, 0.8364], ["La", 0.0233, 0.3608, 0.4826], ["La", 0.6123, 0.1276, 0.9254], ["La", 0.85, 0.9566, 0.9017], ["O", 0.5106, 0.1155, 0.5296], ["La", 0.0157, 0.018, 0.5034], ["N", 0.3772, 0.882, 0.4498], ["La", 0.4536, 0.5221, 0.5945], ["N", 0.011, 0.8228, 0.5114], ["La", 0.2688, 0.3418, 0.6557], ["La", 0.8229, 0.1315, 0.574], ["O", 0.4802, 0.6747, 0.7271], ["N", 0.3609, 0.8562, 0.9745], ["La", 0.779, 0.561, 0.751], ["La", 0.3686, 0.0072, 0.7632], ["O", 0.9859, 0.6398, 0.8377], ["N", 0.9782, 0.3088, 0.874], ["N", 0.7443, 0.7921, 0.7734], ["La", 0.1833, 0.1022, 0.5816], ["La", 0.0978, 0.4778, 0.9286], ["La", 0.9991, 0.4537, 0.8282], ["La", 0.5641, 0.696, 0.5105], ["La", 0.1081, 0.0057, 0.8134], ["O", 0.1627, 0.4423, 0.5151], ["O", 0.4634, 0.4278, 0.6638], ["La", 0.8122, 0.8236, 0.5247], ["O", 0.7932, 0.0201, 0.7323], ["La", 0.8562, 0.1787, 0.8367], ["N", 0.4068, 0.1903, 0.7732], ["O", 0.6065, 0.4281, 0.5945], ["La", 0.4848, 0.2874, 0.7227], ["La", 0.5716, 0.957, 0.5638], ["La", 0.1735, 0.6998, 0.8442], ["N", 0.8734, 0.4281, 0.7783], ["O", 0.924, 0.5294, 0.9128], ["La", 0.7862, 0.5219, 0.4745], ["La", 0.8644, 0.6809, 0.9398], ["O", 0.967, 0.8354, 0.9342], ["O", 0.8737, 0.3724, 0.4347], ["La", 0.8351, 0.3517, 0.9151], ["O", 0.9219, 0.9551, 0.4504], ["O", 0.0418, 0.2661, 0.7184], ["La", 0.7187, 0.0204, 0.4634], ["N", 0.9495, 0.6593, 0.7261], ["La", 0.3983, 0.8938, 0.8532], ["O", 0.6541, 0.2316, 0.6908], ["La", 0.2212, 0.0421, 0.6804], ["La", 0.3039, 0.5267, 0.4842], ["La", 0.5152, 0.2425, 0.4771], ["O", 0.6386, 0.1361, 0.9898], ["O", 0.9714, 0.486, 0.6027], ["N", 0.7127, 0.9635, 0.949], ["N", 0.089, 0.1342, 0.4516], ["O", 0.6978, 0.5673, 0.5262], ["La", 0.9821, 0.0812, 0.7287], ["O", 0.7069, 0.2163, 0.4621], ["La", 0.001, 0.7434, 0.4535], ["La", 0.3623, 0.448, 0.883], ["O", 0.5297, 0.0657, 0.453], ["La", 0.4942, 0.8231, 0.6833], ["O", 0.7534, 0.5827, 0.6296], ["O", 0.6537, 0.7695, 0.5631], ["O", 0.721, 0.5157, 0.9557], ["O", 0.4142, 0.5919, 0.5319], ["La", 0.3154, 0.6842, 0.9347], ["N", 0.7443, 0.7541, 0.8972], ["O", 0.8889, 0.3694, 0.9807], ["O", 0.8048, 0.2944, 0.6127], ["O", 0.6392, 0.8927, 0.5029], ["N", 0.208, 0.5618, 0.8871], ["O", 0.5063, 0.8857, 0.6225], ["O", 0.1975, 0.9968, 0.5272], ["O", 0.0263, 0.9099, 0.6988], ["O", 0.5028, 0.2867, 0.9601], ["La", 0.1071, 0.7733, 0.7371], ["O", 0.056, 0.8288, 0.7973], ["O", 0.6423, 0.4038, 0.7464], ["N", 0.757, 0.9822, 0.6051], ["O", 0.3512, 0.9225, 0.7016], ["La", 0.7891, 0.4634, 0.5731], ["O", 0.0901, 0.2809, 0.9536], ["O", 0.4651, 0.4358, 0.4623], ["La", 0.3269, 0.8193, 0.6058], ["La", 0.9714, 0.2914, 0.6522], ["O", 0.5219, 0.9851, 0.8959], ["N", 0.2478, 0.8096, 0.8913], ["La", 0.0542, 0.4741, 0.7308], ["La", 0.5902, 0.8353, 0.9298], ["O", 0.2929, 0.4286, 0.5989], ["La", 0.8354, 0.8281, 0.7149], ["La", 0.36, 0.5704, 0.6944], ["O", 0.6566, 0.5812, 0.8135], ["O", 0.7107, 0.2012, 0.7977], ["La", 0.6654, 0.5805, 0.8766], ["La", 0.8743, 0.7777, 0.8204], ["O", 0.7088, 0.3974, 0.8709], ["La", 0.2117, 0.2495, 0.7545], ["N", 0.2101, 0.6958, 0.4706]]}, "structure_after_r2scan": {"lattice_angstrom": [[12.272, 0.0, 0.0], [0.0, 12.272, 0.0], [0.0, 0.0, 36.504]], "sites_fractional": [["Ga", 0.0119, 0.034, 0.4185], ["Ga", 0.2197, 0.1815, 0.4342], ["Ga", 0.9601, 0.477, 0.4102], ["Ga", 0.2832, 0.766, 0.4332], ["Ga", 0.4634, 0.9624, 0.4198], ["Ga", 0.7643, 0.268, 0.4176], ["Ga", 0.5145, 0.5111, 0.4212], ["Ga", 0.7135, 0.7188, 0.4233], ["Sb", 0.1317, 0.3685, 0.3848], ["Sb", 0.3581, 0.1128, 0.3796], ["Sb", 0.1303, 0.8762, 0.3822], ["Sb", 0.3712, 0.6272, 0.3819], ["Sb", 0.6193, 0.3736, 0.3773], ["Sb", 0.8724, 0.1306, 0.375], ["Sb", 0.6209, 0.8694, 0.3802], ["Sb", 0.8569, 0.6268, 0.3729], ["Ga", 0.0061, 0.2562, 0.3371], ["Ga", 0.2434, 0.9939, 0.3352], ["Ga", 0.0038, 0.7548, 0.3375], ["Ga", 0.2477, 0.4987, 0.339], ["Ga", 0.4902, 0.2422, 0.338], ["Ga", 0.748, 0.9969, 0.3367], ["Ga", 0.4961, 0.7447, 0.3373], ["Ga", 0.7417, 0.4924, 0.3335], ["Sb", 0.125, 0.125, 0.2942], ["Sb", 0.375, 0.375, 0.2942], ["Sb", 0.125, 0.625, 0.2942], ["Sb", 0.375, 0.875, 0.2942], ["Sb", 0.625, 0.125, 0.2942], ["Sb", 0.875, 0.375, 0.2942], ["Sb", 0.625, 0.625, 0.2942], ["Sb", 0.875, 0.875, 0.2942], ["Ga", 0.0, 0.0, 0.2521], ["Ga", 0.25, 0.25, 0.2521], ["Ga", 0.0, 0.5, 0.2521], ["Ga", 0.25, 0.75, 0.2521], ["Ga", 0.5, 0.0, 0.2521], ["Ga", 0.75, 0.25, 0.2521], ["Ga", 0.5, 0.5, 0.2521], ["Ga", 0.75, 0.75, 0.2521], ["Sb", 0.125, 0.375, 0.2101], ["Sb", 0.375, 0.125, 0.2101], ["Sb", 0.125, 0.875, 0.2101], ["Sb", 0.375, 0.625, 0.2101], ["Sb", 0.625, 0.375, 0.2101], ["Sb", 0.875, 0.125, 0.2101], ["Sb", 0.625, 0.875, 0.2101], ["Sb", 0.875, 0.625, 0.2101], ["Ga", 0.0, 0.25, 0.1681], ["Ga", 0.25, 0.0, 0.1681], ["Ga", 0.0, 0.75, 0.1681], ["Ga", 0.25, 0.5, 0.1681], ["Ga", 0.5, 0.25, 0.1681], ["Ga", 0.75, 0.0, 0.1681], ["Ga", 0.5, 0.75, 0.1681], ["Ga", 0.75, 0.5, 0.1681], ["Sb", 0.125, 0.125, 0.1261], ["Sb", 0.375, 0.375, 0.1261], ["Sb", 0.125, 0.625, 0.1261], ["Sb", 0.375, 0.875, 0.1261], ["Sb", 0.625, 0.125, 0.1261], ["Sb", 0.875, 0.375, 0.1261], ["Sb", 0.625, 0.625, 0.1261], ["Sb", 0.875, 0.875, 0.1261], ["Ga", 0.0005, 0.9991, 0.0816], ["Ga", 0.2518, 0.2478, 0.0838], ["Ga", 0.0019, 0.4987, 0.0841], ["Ga", 0.2461, 0.7552, 0.085], ["Ga", 0.5052, 0.9949, 0.0848], ["Ga", 0.7633, 0.2391, 0.0829], ["Ga", 0.5013, 0.5013, 0.0855], ["Ga", 0.7508, 0.7493, 0.0827], ["Sb", 0.1329, 0.3799, 0.042], ["Sb", 0.3837, 0.1224, 0.0421], ["Sb", 0.1419, 0.8897, 0.0388], ["Sb", 0.3714, 0.6266, 0.0459], ["Sb", 0.6423, 0.3841, 0.0458], ["Sb", 0.8843, 0.1201, 0.0345], ["Sb", 0.6199, 0.8693, 0.0405], ["Sb", 0.8851, 0.6272, 0.0385], ["Ga", 0.0015, 0.2771, 0.9963], ["Ga", 0.3036, 0.9853, 0.9911], ["Ga", 0.0688, 0.7112, 0.0079], ["Ga", 0.2424, 0.5229, 0.9992], ["Ga", 0.5395, 0.2361, 0.0081], ["Ga", 0.7217, 0.0121, 0.9975], ["Ga", 0.4551, 0.7757, 0.002], ["Ga", 0.7868, 0.47, 0.998], ["La", 0.9706, 0.9377, 0.6329], ["N", 0.2925, 0.2791, 0.8988], ["La", 0.4168, 0.1892, 0.8257], ["La", 0.7123, 0.0614, 0.6655], ["La", 0.3564, 0.0135, 0.497], ["La", 0.1315, 0.9157, 0.9293], ["La", 0.2981, 0.2638, 0.96], ["O", 0.882, 0.7697, 0.6356], ["O", 0.033, 0.0157, 0.8863], ["O", 0.3978, 0.6885, 0.6444], ["La", 0.774, 0.2766, 0.7357], ["La", 0.13, 0.1875, 0.887], ["La", 0.9145, 0.583, 0.6552], ["O", 0.3227, 0.2025, 0.4704], ["La", 0.1876, 0.7831, 0.5246], ["O", 0.5067, 0.6899, 0.9623], ["La", 0.6235, 0.391, 0.8089], ["O", 0.3908, 0.8601, 0.5414], ["N", 0.1501, 0.0302, 0.7512], ["N", 0.4872, 0.9094, 0.8052], ["O", 0.2349, 0.066, 0.9547], ["O", 0.3, 0.394, 0.7245], ["O", 0.9704, 0.1458, 0.7917], ["N", 0.8008, 0.7262, 0.4654], ["La", 0.5192, 0.4943, 0.9657], ["O", 0.6122, 0.6123, 0.4426], ["O", 0.3298, 0.6647, 0.8115], ["N", 0.3191, 0.4678, 0.9584], ["O", 0.9924, 0.0699, 0.5734], ["O", 0.8175, 0.0448, 0.5156], ["O", 0.1943, 0.613, 0.7301], ["N", 0.1411, 0.6269, 0.9741], ["O", 0.1934, 0.6825, 0.5784], ["O", 0.1386, 0.2207, 0.6296], ["N", 0.2574, 0.0628, 0.8348], ["N", 0.1767, 0.9605, 0.6235], ["La", 0.129, 0.508, 0.5787], ["N", 0.898, 0.1008, 0.6637], ["La", 0.6558, 0.3967, 0.6531], ["O", 0.5167, 0.5305, 0.9046], ["O", 0.7758, 0.1527, 0.8984], ["N", 0.1292, 0.4196, 0.788], ["La", 0.5216, 0.7216, 0.7906], ["N", 0.8361, 0.4144, 0.6927], ["O", 0.6692, 0.8604, 0.6769], ["O", 0.8613, 0.3882, 0.517], ["O", 0.3414, 0.1917, 0.6777], ["La", 0.2984, 0.4941, 0.7825], ["La", 0.7011, 0.769, 0.62], ["N", 0.4262, 0.3766, 0.8197], ["La", 0.6707, 0.9855, 0.7903], ["O", 0.9736, 0.5351, 0.4585], ["O", 0.0918, 0.4543, 0.6638], ["O", 0.8213, 0.9699, 0.8351], ["La", 0.0076, 0.3552, 0.4848], ["La", 0.6078, 0.1314, 0.9267], ["La", 0.8478, 0.9604, 0.9009], ["O", 0.4868, 0.1121, 0.5288], ["La", 0.004, 0.007, 0.5046], ["N", 0.3859, 0.8664, 0.4513], ["La", 0.4476, 0.5374, 0.5934], ["N", 0.9983, 0.8119, 0.5103], ["La", 0.255, 0.3473, 0.6558], ["La", 0.8149, 0.1288, 0.5734], ["O", 0.4725, 0.6862, 0.7286], ["N", 0.3617, 0.8585, 0.9719], ["La", 0.7723, 0.5461, 0.7462], ["La", 0.3361, 0.9821, 0.7649], ["O", 0.9703, 0.6336, 0.8365], ["N", 0.9813, 0.2971, 0.8717], ["N", 0.7203, 0.7993, 0.7752], ["La", 0.1724, 0.0992, 0.5823], ["La", 0.1005, 0.47, 0.9269], ["La", 0.9741, 0.4481, 0.8275], ["La", 0.5135, 0.7363, 0.5086], ["La", 0.0724, 0.9994, 0.8149], ["O", 0.1474, 0.4375, 0.5175], ["O", 0.4611, 0.4385, 0.6654], ["La", 0.7976, 0.7867, 0.5252], ["O", 0.7715, 0.0214, 0.7329], ["La", 0.8384, 0.1917, 0.835], ["N", 0.3763, 0.166, 0.7653], ["O", 0.5941, 0.4347, 0.5915], ["La", 0.4617, 0.2772, 0.7195], ["La", 0.561, 0.9619, 0.5663], ["La", 0.1625, 0.6933, 0.8437], ["N", 0.8386, 0.4111, 0.7803], ["O", 0.9232, 0.5229, 0.9107], ["La", 0.776, 0.5261, 0.4751], ["La", 0.8707, 0.6792, 0.9389], ["O", 0.9633, 0.8371, 0.9354], ["O", 0.8655, 0.3721, 0.4331], ["La", 0.8514, 0.3356, 0.9156], ["O", 0.9188, 0.9506, 0.4482], ["O", 0.059, 0.2504, 0.7143], ["La", 0.7191, 0.0143, 0.4641], ["N", 0.9321, 0.6507, 0.7242], ["La", 0.373, 0.9308, 0.8611], ["O", 0.6368, 0.2255, 0.6884], ["La", 0.22, 0.0563, 0.6801], ["La", 0.2947, 0.5133, 0.4849], ["La", 0.5107, 0.2373, 0.4775], ["O", 0.6399, 0.1395, 0.9907], ["O", 0.9522, 0.4867, 0.5999], ["N", 0.7062, 0.9643, 0.9489], ["N", 0.088, 0.128, 0.4521], ["O", 0.7502, 0.6022, 0.5303], ["La", 0.9659, 0.0725, 0.7267], ["O", 0.6973, 0.2127, 0.4587], ["La", 0.9921, 0.7426, 0.452], ["La", 0.3613, 0.4453, 0.8787], ["O", 0.5245, 0.0609, 0.4533], ["La", 0.4822, 0.831, 0.6819], ["O", 0.7362, 0.5784, 0.6334], ["O", 0.6032, 0.7613, 0.565], ["O", 0.7202, 0.5143, 0.9545], ["O", 0.4011, 0.5915, 0.5296], ["La", 0.305, 0.6839, 0.9336], ["N", 0.7511, 0.7529, 0.8953], ["O", 0.8872, 0.3687, 0.9816], ["O", 0.7909, 0.2906, 0.6117], ["O", 0.6366, 0.8898, 0.5048], ["N", 0.2062, 0.5619, 0.8869], ["O", 0.4732, 0.9072, 0.6219], ["O", 0.1879, 0.9845, 0.5277], ["O", 0.9891, 0.8956, 0.6998], ["O", 0.4974, 0.286, 0.9615], ["La", 0.0844, 0.767, 0.7373], ["O", 0.0328, 0.8239, 0.7974], ["O", 0.622, 0.3947, 0.7442], ["N", 0.7335, 0.9801, 0.6019], ["O", 0.3418, 0.929, 0.7024], ["La", 0.7821, 0.4586, 0.5728], ["O", 0.0794, 0.2743, 0.9522], ["O", 0.4601, 0.4311, 0.4603], ["La", 0.3112, 0.8235, 0.6053], ["La", 0.9581, 0.2885, 0.6506], ["O", 0.5191, 0.9936, 0.8979], ["N", 0.2384, 0.812, 0.8896], ["La", 0.0527, 0.4667, 0.727], ["La", 0.5922, 0.835, 0.9269], ["O", 0.2904, 0.4428, 0.6014], ["La", 0.8081, 0.8236, 0.7182], ["La", 0.3609, 0.575, 0.6951], ["O", 0.6468, 0.5859, 0.8188], ["O", 0.6716, 0.1952, 0.8024], ["La", 0.6869, 0.5636, 0.8806], ["La", 0.8491, 0.7678, 0.8233], ["O", 0.7399, 0.3848, 0.8648], ["La", 0.1767, 0.2327, 0.7642], ["N", 0.2078, 0.6855, 0.4689]]}, "definitions": "The barrier for holes is the channel's valence edge less the insulator's, and that for electrons is the insulator's conduction edge less the channel's. By our own rule, the glass's valence edge passes over one filled level for every 20 anions, which in oxides usually puts it 0.2 to 0.7 eV under the highest, and with nitrogen can put it further. Its conduction edge passes over up to as many empty levels that are spread over fewer than ten atoms.", "run_times": ["r²SCAN and HSE06 on the channel's crystal in our DFT code (8 atoms): 64 s on 16 vCPUs (AMD EPYC).", "melt, quench and vibrations of the glass with PET-MAD, 6 runs (92 atoms): 809 to 1,671 s each on 4 vCPUs (AMD EPYC, Intel Xeon).", "r²SCAN relaxation of the glass in our DFT code, 6 runs (92 atoms): 412 to 1,314 s each on 16 vCPUs (AMD EPYC).", "levels of the glass in our DFT code, once with HSE06 and twice with dielectric-dependent PBE0, 6 runs (92 atoms): 327 to 481 s each on 16 vCPUs (AMD EPYC).", "melt and quench of the insulator on the channel with PET-MAD, 10 runs (239 atoms): 1,060 to 2,718 s each on 16 vCPUs (AMD EPYC).", "r²SCAN relaxation of the stack in our DFT code, 10 runs (239 atoms): 495 to 1,188 s each on 16 vCPUs (AMD EPYC, Intel Xeon)."]}